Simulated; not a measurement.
{"formula": "Y4Ti3O12", "space_group": "P-1", "property": "Seebeck coefficient against doping and temperature", "of": {"carriers": "holes"}, "method": {"name": "Boltzmann equation at a constant relaxation time, on r²SCAN's bands with spin–orbit coupling", "program": "The DFT code and BoltzTraP2 26.3.1", "known_error": "In our only tests with gaps over 1 eV in r²SCAN, on three oxides and TiCoSb, whose gaps reach 2.2 eV, it fell short of all 14 measured coefficients, typically by a third. Our checks add no k-points between the lines that a note describes, so a value can occasionally be off by several times what they show, above all where many bands cross near an edge, as in a supercell."}, "notes": ["Each mass is that of one parabolic band with as many holes and the same conductivity or Seebeck coefficient.", "While one sign of carrier conducts, the coefficient depends on how the relaxation time changes with energy, and not on its length. The second set of values has scattering in proportion to the density of states, which in doped crystals missed measurements by more, nearly always falling short, and sometimes had the wrong sign.", "The highest power factor is sought among the dopings of 10¹⁷ to 10²¹ per cm³ that give the coefficient the carriers' own sign, and leave the Fermi level within 0.5 eV of the gap.", "Doping only moves the Fermi level in the static crystal's bands, which is crude at 10²¹ per cm³. Phonon drag and polarons are left out, and whether the crystal can be so doped or so heated isn't calculated.", "The remaining notes are on the crystal's structure and ground state.", "In a wide-gap oxide of Ti, V, Nb, Ta, Mo or W, the gap in r²SCAN is typically 0 to 15% below the measured edge of absorption, by our tests."], "caution": "Some of these results are doubtful; see the notes after them.", "structure": {"cell": {"a": 6.171, "b": 6.386, "c": 12.791, "alpha": 99.35, "beta": 102.93, "gamma": 96.06}, "sites": [["Y", "2i", 0.1067, 0.1364, 0.4063], ["Y", "2i", 0.2251, 0.3956, 0.688], ["Y", "2i", 0.209, 0.402, 0.1808], ["Y", "2i", 0.3724, 0.709, 0.9569], ["Ti", "2i", 0.0625, 0.1518, 0.8946], ["Ti", "2i", 0.3286, 0.646, 0.443], ["Ti", "2i", 0.4981, 0.9738, 0.7155], ["O", "2i", 0.0242, 0.7765, 0.98], ["O", "2i", 0.0941, 0.4077, 0.8447], ["O", "2i", 0.0914, 0.432, 0.3403], ["O", "2i", 0.0922, 0.8064, 0.4581], ["O", "2i", 0.1742, 0.0315, 0.2148], ["O", "2i", 0.2166, 0.0507, 0.6998], ["O", "2i", 0.4136, 0.5376, 0.0901], ["O", "2i", 0.33, 0.4321, 0.5331], ["O", "2i", 0.3303, 0.0649, 0.9311], ["O", "2i", 0.4083, 0.7129, 0.3139], ["O", "2i", 0.4375, 0.7224, 0.7702], ["O", "2i", 0.4847, 0.1384, 0.419]], "relaxed_in": "r²SCAN", "starting_structure": "a guess, made by putting other elements into a known structure and scaling its cell"}, "values": {"net_doping_per_cm3": [1e+18, 1e+19, 1e+20, 1e+21], "seebeck_coefficient_microvolt_per_K": {"300 K": [671, 472, 275, 87], "600 K": [732, 534, 335, 140], "900 K": [766, 568, 369, 171]}, "seebeck_coefficient_with_scattering_by_density_of_states_microvolt_per_K": {"300 K": [648, 450, 251, 52], "600 K": [700, 502, 303, 102], "900 K": [736, 538, 339, 139]}, "seebeck_coefficient_by_axis_microvolt_per_K": {"best conducting": {"300 K": [670, 472, 274, 86], "600 K": [726, 528, 329, 130], "900 K": [756, 558, 359, 159]}, "second": {"300 K": [680, 482, 283, 92], "600 K": [755, 557, 359, 171], "900 K": [795, 597, 399, 204]}, "third": {"300 K": [633, 435, 242, 121], "600 K": [761, 562, 367, 192], "900 K": [null, null, null, null]}}, "conductivity_over_relaxation_time_1e18_per_ohm_m_s": {"300 K": [0.006, 0.06, 0.59, 4.9], "600 K": [0.0041, 0.041, 0.41, 3.4], "900 K": [0.0028, 0.028, 0.28, 2.4]}, "conductivity_over_relaxation_time_by_axis_1e18_per_ohm_m_s": {"best conducting": {"300 K": [0.015, 0.15, 1.5, 12], "600 K": [0.01, 0.1, 0.98, 8.0], "900 K": [0.0066, 0.066, 0.64, 5.4]}, "second": {"300 K": [0.0027, 0.027, 0.27, 2.3], "600 K": [0.0021, 0.021, 0.21, 1.8], "900 K": [0.0016, 0.016, 0.16, 1.5]}, "third": {"300 K": [0.00046, 0.0045, 0.042, 0.27], "600 K": [0.0003, 0.003, 0.029, 0.26], "900 K": [null, null, null, null]}}, "fermi_level_below_the_valence_band_top_eV": {"300 K": [-0.15, -0.09, -0.03, 0.06], "600 K": [-0.35, -0.23, -0.11, 0.03], "900 K": [-0.57, -0.39, -0.21, -0.02]}, "conductivity_mass_in_electron_masses": {"300 K": [4.7, 4.7, 4.8, 5.8], "600 K": [6.8, 6.8, 7.0, 8.4], "900 K": [10, 10, 10, 12]}, "seebeck_mass_in_electron_masses": {"300 K": [4.0, 3.9, 3.9, 3.1], "600 K": [3.2, 3.2, 3.1, 2.8], "900 K": [2.8, 2.8, 2.7, 2.5]}, "highest_power_factor_over_relaxation_time_1e10_W_per_m_K2_s": {"300 K": 5.7, "600 K": 7.3, "900 K": 7.1}, "doping_at_that_power_factor_per_cm3": {"300 K": 3e+20, "600 K": 5e+20, "900 K": 7e+20}, "seebeck_coefficient_at_that_power_factor_microvolt_per_K": {"300 K": 177, "600 K": 191, "900 K": 197}, "gap_of_these_bands_eV": 3.26}, "ground_state": {"method": "r²SCAN", "program": "dft", "energy_above_hull_meV_per_atom": 57, "magnetic_order": "none"}, "notes_on_the_results": {"notes": ["The bands have a gap of 3.26 eV, against a gap of 3.26 eV without spin–orbit coupling.", "The sums count the calculated bands' states within 1.2 eV of the band edges, with BoltzTraP2's limit on the Fermi function's argument (fd._FD_XMAX) set to 60. For the second set, our script finds the mean squared velocity at each energy in bins of 0.005 meV, on up to eight randomly shifted k-meshes.", "BoltzTraP2 interpolated the bands from 268 k-points that symmetry leaves distinct, and misses further points near the edges by about 1 meV. The crystal's lattice planes lie up to 12.2 Å apart, so each k-point near a band edge was put on a line of 12 across the zone, at right angles to those planes. As a check, the sums were repeated with lines of half as many, and with a Fourier series that is smoother from one line to the next, each time with other random shifts. That changes the given tables of Seebeck coefficients and conductivities by 5% or less, with a coefficient's size taken as at least 86 μV/K and at most 500. Any that it changes by over 5%, or doesn't give, is null, as is an axis's coefficient wherever its conductivity is. So is any mass or power factor that rests on one, or itself changes by over 10%, or whose best doping isn't settled.", "The values without an axis are for grains of all orientations side by side. In so low a symmetry the axes are the conductivity's principal ones, which are found anew at each doping and temperature. It can conduct under 5% as well along the third as it does at best, so the coefficient there is of little use.", "The remaining notes are on the crystal's structure and ground state.", "The crystal's relaxation moved far from the starting structure."]}, "run_times": {"this_property": ["r²SCAN+SOC single point with band energies, 2 runs (38 atoms, 24 k-points): 51 s (bands at 60 k-points) and 58 s (bands at 56 k-points) on 16 vCPUs (AMD EPYC).", "r²SCAN+SOC single point with band energies, 2 runs (38 atoms, 24 k-points, bands at 99 k-points): 2.0 to 2.5 min each on 16 vCPUs (Intel Xeon).", "BoltzTraP2, band interpolation and Boltzmann transport, 3 runs (38 atoms, 31 bands): from 25 s (136 irreducible k-points) to 41 s (268 irreducible k-points) on 4 vCPUs (AMD EPYC), summing to 92 s.", "Together these used 1.8 vCPU-hours."]}}